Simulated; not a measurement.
{"formula": "BaPtCd2", "space_group": "Cmcm", "property": "Bader charges", "method": {"name": "r²SCAN, with Bader's analysis of the density", "program": "our DFT code", "known_error": "In our tests on over 100 crystals, our DFT code's and VASP's mean charges of an element differed by 0.01 e in the median, and by about 0.3 e at most, in perchlorates, where our DFT code's match a calculation with all the electrons."}, "notes": ["A Bader charge is not an oxidation state: in a salt it's usually smaller, and in an alloy it also counts how the atoms share the space.", "Our own script averages the atoms' charges, and gives any maximum of the density on a bond between two like atoms of a non-metal or metalloid to those atoms.", "Electrons between the atoms, as in an electride, count as an atom's unless the density has a maximum there.", "The values leave out spin–orbit coupling."], "structure": {"cell": {"a": 4.492, "b": 11.242, "c": 8.28}, "sites": [["Ba", "4c", 0, 0.0582, 0.25], ["Pt", "4c", 0, 0.7793, 0.25], ["Cd", "8f", 0, 0.34, 0.0563]], "relaxed_in": "r²SCAN", "starting_structure": "a calculated one from the Materials Project"}, "values": {"mean_charges_e": {"Ba": 1.23, "Pt": -1.2, "Cd": -0.01}, "mean_basin_volumes_Å3": {"Ba": 27.4, "Pt": 27.2, "Cd": 25.0}}, "ground_state": {"method": "r²SCAN", "program": "our DFT code", "energy_above_hull_meV_per_atom": 0, "magnetic_order": "none"}, "run_times": {"this_property": ["Our DFT code, r²SCAN single point with Bader charges (8 atoms, 480 k-points): 36 s on 4 vCPUs (AMD EPYC)."]}}